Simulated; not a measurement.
{"material": "amorphous Si₈₇N₁₃ at 2.263 g/cm³", "family": "covalent amorphous films", "design": {"base": "Si", "second": "N", "second_percent": 13, "third": null, "third_percent": 0, "fourth": null, "fourth_percent": 0, "packing": 93}, "nominal_atomic_percent": {"N": 13.0, "Si": 87.0}, "method": "One cell of this glass, which learned potentials quenched from the melt and DFT then relaxed. One cell's values scatter about the glass's. Springs hindered gas molecules from forming while it was hot, and where there is Si they also hinder any O from bonding to C or H. The density is an input. So fast a quench leaves far more dangling bonds than a real film has, and the composition may really crystallise or unmix. VASP then calculated the cells in r²SCAN+rVV10 at one k-point, without spin. A cell counts as relaxed if no force is over 0.15 eV/Å. A learned potential proposes how the ions follow a strain or a field, and directions in which it slides are pinned. That can leave one cell's modulus a fifth too high. The moduli are Voigt's averages, an upper bound. Neighbours are counted within 0.4 Å of the sum of their covalent radii but not across four-membered rings, and their means are over the atoms other than hydrogen. The mean bond length averages each kind of bond's median, and leaves out bonds to hydrogen. The formation energy is from the elements' crystals and molecules, whose runs had their own cutoff and k-meshes, with no correction. The electrons' responses are plain r²SCAN's. The spectrum is of independent electrons on a finer mesh, with the empty bands raised by HSE06's shift. The index is at 633 nm, from ε∞ in a finite field, with that spectrum's dispersion. A defect's absorption can pull a cell's index below √ε∞.", "check_against_measurements": {"summary": "Against measurements on deposited films, at their measured densities, this method's mean error, and its root-mean-square error in a change, were: Young's modulus 15% high and 31% (9 cases, and 4 with no value); index 31% high and 76% (10 cases, and 7 with no value); dielectric constant κ 4% low and 23% (13 cases, and 1 with no value). Over amorphous materials of all sorts, they were 1% high and 2% for 50 bond lengths, and 1% high and 13% for 53 coordination numbers. The index did no better than predicting no change. No formation energy or thermal conductivity was compared.", "properties": {"Young's modulus": {"bar": "missed, with an error in a change of 31%, against a bar of 22% and 143% for predicting no change", "least_change_taken_as_resolved": "37%"}, "dielectric constant κ": {"bar": "missed, with an error in a change of 23%, against a bar of 15% and 40% for predicting no change", "least_change_taken_as_resolved": "27%"}, "mean bond length": {"bar": "missed, with an error in a change of 2.7% among films, against a bar of 2% and 22% for predicting no change", "least_change_taken_as_resolved": "4%"}, "mean coordination number": {"bar": "missed, with an error in a change of 13% (15% among films), against a bar of 10% and 69% for predicting no change", "least_change_taken_as_resolved": "17%"}}, "failed": {"refractive index": "an error in a change of 76%, against a bar of 3.5% and 18% for predicting no change"}}, "atoms_in_the_cell": {"N": 12, "Si": 85}, "density_g_per_cm3": 2.263, "youngs_modulus_gpa": 113.098, "mean_coordination": 3.794, "mean_bond_length_angstrom": 2.258, "formation_energy_ev_per_atom": 0.037, "pressure_gpa": -2.859, "bulk_modulus_gpa": 70.152, "shear_modulus_gpa": 45.926, "failures": [], "structure_from_the_learned_potential": {"cubic_cell_side_angstrom": 12.331, "positions_angstrom": {"N": [[3.255, 4.475, 4.794], [3.773, 7.057, 7.877], [4.836, 4.638, 7.163], [2.013, 7.105, 5.774], [1.942, 4.823, 7.165], [1.144, 7.121, 8.754], [4.848, 4.85, 2.523], [4.684, 7.286, 1.053], [2.89, 6.811, 3.11], [2.69, 5.323, 0.704], [4.75, 6.766, 5.228], [6.535, 7.005, 7.331]], "Si": [[0.165, 7.616, 12.152], [0.446, 4.241, 6.335], [8.671, 9.149, 8.302], [8.101, 10.112, 3.609], [2.671, 8.607, 3.064], [0.538, 1.778, 10.21], [1.15, 11.405, 8.313], [7.204, 2.428, 0.185], [0.409, 1.057, 3.529], [8.88, 8.256, 10.469], [11.794, 9.461, 5.492], [11.617, 9.571, 3.083], [5.284, 11.915, 4.737], [10.859, 4.113, 11.527], [12.229, 12.319, 11.577], [9.761, 6.469, 4.996], [6.939, 4.727, 12.02], [10.956, 5.915, 0.752], [12.112, 0.515, 7.015], [7.739, 2.693, 5.847], [5.87, 7.704, 4.264], [3.92, 11.254, 2.967], [8.939, 7.103, 1.465], [0.841, 3.676, 11.411], [4.196, 12.13, 6.739], [7.492, 8.355, 12.323], [11.931, 5.589, 4.557], [6.518, 8.792, 7.454], [2.153, 6.545, 7.457], [5.321, 7.37, 11.725], [11.701, 7.243, 8.802], [9.315, 1.917, 11.61], [7.748, 6.39, 3.42], [7.32, 2.578, 2.54], [9.644, 11.282, 8.45], [11.621, 10.87, 9.787], [3.365, 3.98, 6.511], [5.045, 1.435, 0.062], [10.407, 7.973, 6.852], [5.928, 2.032, 4.357], [9.118, 2.024, 3.933], [5.039, 8.545, 2.245], [11.07, 11.813, 2.85], [3.772, 6.041, 1.81], [5.145, 11.548, 0.984], [5.061, 5.097, 10.666], [10.533, 11.42, 6.203], [6.567, 4.807, 2.15], [10.815, 3.994, 7.645], [11.179, 8.707, 10.566], [11.12, 1.903, 8.589], [9.021, 1.148, 9.324], [10.563, 5.282, 9.557], [2.903, 1.73, 6.861], [9.293, 12.032, 4.271], [7.054, 1.939, 8.11], [1.602, 11.233, 0.437], [8.868, 4.697, 6.468], [11.14, 2.473, 2.585], [12.068, 4.653, 2.435], [1.866, 7.232, 10.429], [3.642, 10.888, 11.594], [1.712, 3.938, 1.21], [0.983, 9.15, 1.483], [3.752, 8.755, 10.585], [6.461, 9.78, 5.232], [7.525, 5.768, 8.1], [4.212, 8.74, 8.295], [5.822, 12.231, 8.485], [5.017, 6.352, 6.886], [9.664, 8.371, 3.263], [2.809, 10.226, 7.084], [8.418, 5.95, 10.247], [2.353, 0.985, 9.054], [3.17, 6.253, 4.699], [4.223, 3.588, 3.593], [2.721, 5.192, 11.269], [1.823, 8.834, 5.386], [4.289, 0.448, 10.285], [10.717, 0.806, 0.853], [2.194, 0.321, 2.237], [0.926, 1.963, 5.653], [5.899, 4.159, 8.5], [6.801, 9.991, 1.552], [3.354, 2.274, 1.738]]}}, "structure_relaxed_by_dft": {"cubic_cell_side_angstrom": 12.331, "positions_angstrom": {"N": [[3.254, 4.489, 4.779], [3.763, 7.052, 7.856], [4.848, 4.633, 7.128], [1.966, 7.091, 5.774], [1.958, 4.804, 7.17], [1.134, 7.114, 8.757], [4.807, 4.849, 2.521], [4.731, 7.282, 1.018], [2.939, 6.921, 3.101], [2.684, 5.34, 0.712], [4.722, 6.791, 5.23], [6.534, 7.002, 7.318]], "Si": [[0.167, 7.614, 12.152], [0.45, 4.215, 6.375], [8.662, 9.149, 8.3], [8.126, 10.128, 3.614], [2.604, 8.709, 3.117], [0.546, 1.81, 10.199], [1.151, 11.418, 8.346], [7.197, 2.384, 0.205], [0.43, 1.063, 3.55], [8.909, 8.244, 10.443], [11.757, 9.5, 5.494], [11.632, 9.615, 3.059], [5.216, 11.866, 4.716], [10.885, 4.139, 11.528], [12.243, 0.029, 11.571], [9.748, 6.559, 4.976], [6.913, 4.676, 12.025], [10.951, 5.913, 0.778], [12.104, 0.516, 7.035], [7.745, 2.68, 5.833], [5.846, 7.734, 4.302], [3.813, 11.065, 3.003], [8.917, 7.102, 1.482], [0.855, 3.669, 11.443], [4.208, 12.118, 6.751], [7.536, 8.36, 12.284], [11.915, 5.558, 4.626], [6.504, 8.8, 7.449], [2.144, 6.53, 7.461], [5.344, 7.377, 11.66], [11.691, 7.25, 8.81], [9.317, 1.909, 11.627], [7.66, 6.404, 3.411], [7.3, 2.584, 2.542], [9.626, 11.28, 8.462], [11.609, 10.883, 9.802], [3.374, 3.969, 6.489], [5.034, 1.357, 0.1], [10.426, 7.966, 6.852], [5.899, 2.001, 4.353], [9.124, 2.05, 3.916], [5.297, 8.441, 2.19], [11.081, 11.844, 2.872], [3.771, 6.074, 1.8], [5.082, 11.439, 1.018], [5.06, 5.101, 10.65], [10.505, 11.451, 6.214], [6.532, 4.815, 2.159], [10.808, 3.985, 7.656], [11.181, 8.72, 10.579], [11.108, 1.907, 8.611], [9.02, 1.135, 9.33], [10.546, 5.287, 9.553], [2.933, 1.721, 6.861], [9.283, 12.058, 4.269], [7.047, 1.901, 8.099], [1.612, 11.248, 0.396], [8.891, 4.705, 6.42], [11.184, 2.515, 2.639], [12.144, 4.698, 2.46], [1.866, 7.235, 10.428], [3.636, 10.865, 11.56], [1.744, 3.914, 1.224], [0.98, 9.178, 1.454], [3.746, 8.751, 10.567], [6.47, 9.808, 5.231], [7.539, 5.766, 8.069], [4.191, 8.745, 8.275], [5.841, 12.162, 8.485], [5.017, 6.351, 6.88], [9.706, 8.413, 3.22], [2.783, 10.236, 7.096], [8.401, 5.938, 10.233], [2.365, 1.013, 9.058], [3.149, 6.273, 4.682], [4.199, 3.572, 3.583], [2.713, 5.206, 11.271], [1.766, 8.84, 5.416], [4.294, 0.419, 10.278], [10.765, 0.879, 0.88], [2.188, 0.272, 2.248], [0.937, 1.943, 5.672], [5.9, 4.147, 8.483], [6.897, 10.016, 1.503], [3.355, 2.228, 1.757]]}}, "run_times": ["melt and quenches on learned NEPs in LAMMPS, and an anneal on PET-MAD-S 1.6, 6 runs (97 to 104 atoms): 3,022 to 3,766 s each on 4 vCPUs (AMD EPYC).", "r²SCAN+rVV10 relaxation in VASP, 6 runs (97 to 104 atoms): 535 to 856 s each on 16 vCPUs (AMD EPYC, Intel Xeon).", "r²SCAN response to a field in VASP, 3 runs (97 to 104 atoms): 1,299 to 3,756 s each on 16 vCPUs (AMD EPYC, Intel Xeon).", "r²SCAN+rVV10 force constants in VASP, 3 runs (97 to 104 atoms): 657 to 1,116 s each on 16 vCPUs (AMD EPYC).", "r²SCAN+rVV10 elastic constants in VASP, 6 runs (97 to 104 atoms): 1,147 to 2,287 s each on 16 vCPUs (AMD EPYC).", "HSE06 levels in VASP, 4 runs (97 to 104 atoms): 131 to 155 s each on 16 vCPUs (AMD EPYC, Intel Xeon).", "r²SCAN optical spectrum in VASP, 4 runs (97 to 104 atoms): 477 to 1,233 s each on 16 vCPUs (AMD EPYC, Intel Xeon).", "r²SCAN response to a field in VASP, with no result: 103 s on 16 vCPUs (AMD EPYC)."]}